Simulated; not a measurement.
{"material": "amorphous Hf₅₃Sr₃₀Sc₁₇ oxide", "family": "amorphous high-κ oxides", "design": {"base": "Hf", "second": "Sr", "second_percent": 30, "third": "Sc", "third_percent": 17, "fourth": null, "fourth_percent": 0, "nitrogen": 0}, "nominal_atomic_percent": {"Hf": 20.27, "O": 61.76, "Sc": 6.5, "Sr": 11.47}, "method": "One cell of this glass, which learned potentials quenched from the melt and DFT then relaxed. One cell's values scatter about the glass's. Springs kept the hot anions from pairing. So fast a quench leaves more disorder than a real glass has, and the composition may really crystallise or unmix. VASP then calculated the cells in r²SCAN+rVV10 at one k-point, without spin. A cell counts as relaxed if no force is over 0.15 eV/Å. A learned potential proposes how the ions follow a strain or a field, and directions in which it slides are pinned. That can leave one cell's modulus a fifth too high. The moduli are Voigt's averages, an upper bound. Neighbours are counted within 1.32 times the cation's usual distance to its three nearest anions, and their means are over the cations. The mean bond length averages each kind of bond's median. The formation energy is from the elements' crystals and molecules, whose runs had their own cutoff and k-meshes, with no correction. The electrons' responses are plain r²SCAN's. The spectrum is of independent electrons on a finer mesh, with the empty bands raised by HSE06's shift. Tauc's line is fitted where α is 30,000 to 200,000 per cm, and no gap is given where it ends well below the cells' lowest transitions. The index is at 633 nm, from ε∞ in a finite field, with that spectrum's dispersion.", "check_against_measurements": {"summary": "Against measurements on dense films and bulk glasses of oxides and oxynitrides, this method's mean error, and its root-mean-square error in a change, were: density 1% low and 5% (45 cases); Young's modulus 18% low and 21% (29 cases); index 1% high and 3% (34 cases); dielectric constant κ 3% low and 37% (76 cases); Tauc gap 13% low and 23% (31 cases, and 1 with no value). Over amorphous materials of all sorts, they were 1% high and 2% for 50 bond lengths, and 1% high and 13% for 53 coordination numbers. No formation energy or thermal conductivity was compared.", "properties": {"density": {"bar": "met", "least_change_taken_as_resolved": "12%"}, "Young's modulus": {"bar": "missed, with an error in a change of 21% (23% among films), against a bar of 11% and 64% for predicting no change", "least_change_taken_as_resolved": "26%"}, "refractive index": {"bar": "missed, with an error in a change of 4.1% among films, against a bar of 3.5% and 19% for predicting no change", "least_change_taken_as_resolved": "7%"}, "dielectric constant κ": {"bar": "missed, with an error in a change of 37% (45% among films), against a bar of 15% and 90% for predicting no change", "least_change_taken_as_resolved": "57%"}, "Tauc gap": {"bar": "missed, with an error in a change of 23%, against a bar of 9% and 39% for predicting no change", "least_change_taken_as_resolved": "26%"}, "mean bond length": {"bar": "missed, with an error in a change of 2.7% among films, against a bar of 2% and 22% for predicting no change", "least_change_taken_as_resolved": "4%"}, "mean coordination number": {"bar": "missed, with an error in a change of 13% (15% among films), against a bar of 10% and 69% for predicting no change", "least_change_taken_as_resolved": "17%"}}}, "atoms_in_the_cell": {"Hf": 20, "O": 60, "Sc": 6, "Sr": 11}, "density_g_per_cm3": 7.234, "youngs_modulus_gpa": 134.378, "mean_coordination": 6.324, "mean_bond_length_angstrom": 2.25, "formation_energy_ev_per_atom": -3.692, "bulk_modulus_gpa": 118.719, "shear_modulus_gpa": 51.236, "failures": [], "structure_from_the_learned_potential": {"cubic_cell_side_angstrom": 11.006, "positions_angstrom": {"Hf": [[8.786, 6.496, 0.763], [3.646, 8.24, 6.365], [4.3, 3.242, 3.299], [6.524, 0.9, 1.176], [0.526, 4.648, 7.22], [6.826, 8.939, 1.13], [4.356, 3.744, 10.827], [7.174, 2.187, 4.61], [9.902, 3.721, 10.168], [4.539, 6.759, 1.245], [10.129, 4.993, 3.897], [1.43, 10.262, 4.569], [0.881, 10.205, 8.367], [8.993, 9.929, 3.347], [7.005, 9.938, 6.516], [10.783, 7.006, 9.387], [2.192, 6.385, 4.149], [2.93, 7.154, 9.41], [2.136, 2.197, 8.524], [8.435, 4.601, 6.682]], "O": [[5.254, 10.344, 0.88], [1.356, 6.228, 8.282], [8.296, 1.8, 1.477], [8.925, 5.891, 5.281], [2.65, 2.968, 10.265], [10.631, 5.71, 0.007], [5.66, 2.141, 10.911], [0.256, 10.173, 6.349], [10.484, 8.572, 8.171], [7.33, 8.672, 8.029], [8.868, 2.174, 9.621], [8.638, 10.945, 7.343], [0.658, 5.637, 5.396], [10.512, 10.572, 9.851], [6.132, 0.555, 5.241], [4.211, 6.923, 7.89], [0.304, 3.428, 3.265], [5.32, 4.304, 9.229], [5.872, 1.862, 2.827], [1.25, 7.971, 10.337], [9.033, 7.767, 10.167], [10.278, 3.451, 6.114], [9.665, 5.349, 8.194], [2.087, 3.517, 6.747], [2.741, 4.426, 3.855], [3.287, 5.652, 10.812], [3.332, 2.714, 1.665], [4.399, 7.989, 10.595], [3.915, 6.515, 5.255], [0.571, 1.146, 4.585], [7.728, 10.514, 10.788], [10.758, 2.59, 0.596], [8.236, 4.784, 10.806], [2.901, 7.021, 2.326], [0.505, 3.553, 8.93], [8.752, 5.699, 2.573], [7.548, 2.786, 6.488], [5.437, 8.784, 5.687], [0.427, 6.242, 2.915], [5.924, 3.862, 4.44], [0.622, 1.146, 7.673], [6.76, 6.954, 0.509], [7.138, 10.37, 2.575], [10.815, 9.202, 3.832], [2.264, 10.292, 2.753], [4.0, 2.065, 7.749], [8.689, 3.329, 3.758], [3.2, 10.326, 5.681], [2.615, 8.953, 8.149], [5.606, 10.903, 7.689], [2.235, 0.349, 9.512], [8.886, 0.784, 4.396], [8.174, 9.009, 4.979], [1.932, 8.179, 5.137], [4.992, 4.791, 1.654], [5.574, 8.018, 2.507], [6.784, 5.564, 6.898], [3.479, 1.996, 4.667], [10.249, 0.087, 1.935], [8.713, 8.42, 1.847]], "Sc": [[4.389, 0.808, 6.28], [8.805, 9.564, 9.054], [9.979, 1.896, 2.924], [10.149, 0.926, 6.288], [1.601, 2.889, 4.816], [9.497, 0.808, 0.085]], "Sr": [[4.537, 4.58, 6.818], [6.652, 2.02, 8.652], [1.483, 4.56, 1.318], [7.263, 3.968, 1.85], [6.504, 6.56, 9.046], [1.847, 1.022, 0.916], [0.808, 8.486, 1.715], [10.317, 7.937, 5.843], [6.599, 6.856, 4.659], [4.38, 10.264, 9.602], [4.714, 10.158, 3.448]]}}, "structure_relaxed_by_dft": {"cubic_cell_side_angstrom": 10.978, "positions_angstrom": {"Hf": [[8.759, 6.496, 0.761], [3.644, 8.207, 6.336], [4.324, 3.263, 3.283], [6.517, 0.894, 1.177], [0.518, 4.616, 7.217], [6.792, 8.92, 1.122], [4.337, 3.739, 10.806], [7.173, 2.172, 4.582], [9.875, 3.731, 10.143], [4.522, 6.749, 1.219], [10.085, 4.984, 3.877], [1.425, 10.235, 4.572], [0.868, 10.16, 8.359], [8.976, 9.905, 3.321], [6.995, 9.898, 6.468], [10.728, 6.992, 9.347], [2.185, 6.371, 4.131], [2.904, 7.146, 9.367], [2.127, 2.175, 8.529], [8.403, 4.565, 6.698]], "O": [[5.226, 10.329, 0.876], [1.338, 6.209, 8.251], [8.291, 1.784, 1.499], [8.919, 5.851, 5.303], [2.631, 2.955, 10.263], [10.599, 5.722, 0.024], [5.671, 2.173, 10.911], [0.262, 10.149, 6.334], [10.43, 8.552, 8.133], [7.291, 8.648, 8.006], [8.845, 2.181, 9.594], [8.617, 10.918, 7.311], [0.673, 5.554, 5.372], [10.468, 10.537, 9.831], [6.137, 0.528, 5.211], [4.191, 6.883, 7.858], [0.316, 3.435, 3.26], [5.3, 4.284, 9.196], [5.879, 1.866, 2.839], [1.226, 7.994, 10.269], [8.978, 7.756, 10.127], [10.21, 3.385, 6.166], [9.644, 5.326, 8.202], [2.081, 3.484, 6.751], [2.743, 4.421, 3.822], [3.274, 5.644, 10.767], [3.347, 2.692, 1.667], [4.383, 7.981, 10.551], [3.912, 6.489, 5.223], [0.597, 1.159, 4.576], [7.693, 10.516, 10.758], [10.717, 2.606, 0.614], [8.209, 4.783, 10.77], [2.878, 6.998, 2.306], [0.519, 3.537, 8.934], [8.696, 5.697, 2.576], [7.453, 2.782, 6.47], [5.438, 8.743, 5.653], [0.4, 6.258, 2.923], [5.952, 3.908, 4.393], [0.609, 1.134, 7.681], [6.717, 6.926, 0.527], [7.112, 10.345, 2.571], [10.795, 9.192, 3.818], [2.273, 10.259, 2.753], [3.995, 2.022, 7.773], [8.685, 3.321, 3.741], [3.21, 10.293, 5.653], [2.62, 8.934, 8.11], [5.603, 10.862, 7.653], [2.214, 0.328, 9.521], [8.877, 0.786, 4.376], [8.173, 8.974, 4.949], [1.911, 8.148, 5.138], [4.974, 4.781, 1.651], [5.535, 8.011, 2.493], [6.763, 5.553, 6.882], [3.523, 2.03, 4.693], [10.25, 0.085, 1.919], [8.693, 8.41, 1.82]], "Sc": [[4.395, 0.807, 6.26], [8.759, 9.551, 9.022], [9.983, 1.899, 2.906], [10.128, 0.95, 6.281], [1.637, 2.903, 4.805], [9.479, 0.816, 0.08]], "Sr": [[4.542, 4.538, 6.789], [6.615, 1.996, 8.641], [1.48, 4.558, 1.316], [7.241, 3.957, 1.824], [6.467, 6.556, 9.02], [1.857, 0.995, 0.94], [0.81, 8.479, 1.694], [10.3, 7.909, 5.811], [6.58, 6.782, 4.624], [4.371, 10.257, 9.571], [4.701, 10.132, 3.443]]}}, "run_times": ["melt and quench on the learned potential PET-MAD-S 1.6 (with VASP's single points, to correct its pressure), 6 runs (97 to 102 atoms): 6,311 to 14,009 s each on 4 vCPUs (AMD EPYC).", "r²SCAN+rVV10 relaxation in VASP, 6 runs (97 to 102 atoms): 407 to 1,827 s each on 16 vCPUs (AMD EPYC).", "r²SCAN response to a field in VASP, 4 runs (97 to 102 atoms): 1,240 to 2,580 s each on 16 vCPUs (AMD EPYC, Intel Xeon).", "r²SCAN+rVV10 force constants in VASP, 4 runs (97 to 102 atoms): 781 to 2,306 s each on 16 vCPUs (AMD EPYC, Intel Xeon).", "r²SCAN+rVV10 elastic constants in VASP, 6 runs (97 to 102 atoms): 1,063 to 1,989 s each on 16 vCPUs (AMD EPYC, Intel Xeon).", "HSE06 levels in VASP, 4 runs (97 to 102 atoms): 262 to 451 s each on 16 vCPUs (AMD EPYC, Intel Xeon).", "r²SCAN optical spectrum in VASP, 4 runs (97 to 102 atoms): 1,198 to 1,616 s each on 16 vCPUs (AMD EPYC)."]}